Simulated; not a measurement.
{"formula": "ZnGa2O4", "space_group": "Fd-3m", "property": "the optical frequencies, with the atoms that move in each", "method": {"name": "lattice dynamics at Γ, starting from the crystal as relaxed in BEEF-vdW", "program": "VASP 6.6.1", "run_in": "BEEF-vdW", "as_run": ["VASP calculated the vibrations at Γ from displacements in BEEF-vdW, for the relaxed crystal."], "in_general": "The harmonic frequencies at the zone centre of the primitive cell are calculated in the ground state's own method and magnetic order, for a metal or an insulator. They leave out the longitudinal shift, anharmonicity and the rest of the zone, so they can't show that a crystal is stable. Against 15 or more crystals' measurements, r²SCAN's and HSE06's highest frequency was typically 2 or 3% off, more if soft. Our DFT code gives the force constants, or VASP the forces on displaced atoms, from which our own scripts take them. The scripts impose the crystal's symmetry and the acoustic sum rule, and find the modes."}, "notes": ["VASP calculated the vibrations at Γ from displacements in BEEF-vdW, for the relaxed crystal."], "structure": {"origin_choice": 2, "cell": {"a": 8.485}, "sites": [["Zn", "8a", 0.125, 0.125, 0.125], ["Ga", "16d", 0.5, 0.5, 0.5], ["O", "32e", 0.2617, 0.2617, 0.2617]], "relaxed_in": "BEEF-vdW", "starting_structure": "a calculated one from the Materials Project"}, "values": {"lowest_optical_vibration_at_Γ_in_cm⁻¹": 121, "highest_vibration_at_Γ_without_the_longitudinal_shift_in_cm⁻¹": 654}, "notes_on_the_results": {"notes": ["Optical vibrations at Γ in cm⁻¹, each with the element that has the largest share of its kinetic energy: 121 (×3, 95% Ga), 162 (×3, 55% Zn), 172 (×3, 95% Zn), 198 (×2, 100% Ga), 300 (×3, 100% O), 304 (×3, 64% Ga), 335 (×2, 100% O), 361 (×3, 60% O), 379 (100% Ga), 385 (×3, 95% O), 420 (×3, 96% O), 509 (×3, 91% O), 512 (×2, 100% O), 558 (×3, 100% O), 642 (100% O), 654 (100% O). In a polar crystal these are the transverse frequencies.", "Each element's frequency in cm⁻¹, if one of its atoms moved in every primitive cell, all in step, with the other atoms held, as a root mean square over sites and directions: Zn 191, Ga 242 and O 443. The root mean square of all the frequencies at Γ, with the three acoustic ones as zero, is 367 cm⁻¹."]}, "run_times": {"this_calculation": ["VASP, BEEF-vdW forces in one displaced cell for Γ phonons, 6 runs (14 atoms, 5×5×5 k-mesh): 1.7 to 3.8 min each on 16 vCPUs (AMD EPYC), summing to 15 min."]}}